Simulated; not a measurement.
{"formula": "La3NiPd2Sn3", "space_group": "P-62m", "property": "orbital make-up of the electronic states", "method": {"name": "r²SCAN, with Löwdin's projections of the states", "program": "our DFT code", "known_error": "In our tests on 61 crystals, our DFT code and VASP agreed within 0.05 eV on a centre and 1 point on a share nine times in ten, but another choice of orbitals often changes a share by 10 to 60% of itself, and typically moves a centre by 0.1 eV, or by 0.3 for an early metal's d and 0.7 for a metal's p."}, "notes": ["Our DFT code projects the states on free atoms' orbitals, made orthogonal by Löwdin's method, and our own script averages over energy, so counts and shares are approximate.", "A shell's centre is the mean energy of the middle 80% of its filled states, over all its element's atoms, and its marks are the means around their 10% and 90% points. Its count includes its share of the bonds, so a formally empty shell has one too.", "Energies are from the Fermi level, and states are counted down to −12 eV, or −17 for La 5d, Sn 5s and Sn 5p. A shell may have gaps between its marks, so its centre is a mean and needn't be a level. Weight in a distant band can pull a mark far out, and the centre too.", "Densities of states are of both spins, and are converged to about 5%, except beside narrow peaks and in dips. Those at the Fermi level are averaged over about 0.1 eV, so beside a steep edge they take in its tail.", "The rest of the states lies in shells that aren't named, such as most elements' outer s, or in no orbital, as between the atoms. Most metals' empty p shells aren't projected on, so their neighbours' counts and shares take in part of that weight.", "The d shell of La is wide enough to take in part of the neighbours' states, so its weight in the filled states and at the Fermi level can be too high.", "The f shell of La is empty in the free atom, so its count is mixed in from other states, and its weight in the filled states and at the Fermi level depends much on the projection.", "These states are calculated without spin–orbit coupling, which would split Sn 5p."], "structure": {"cell": {"a": 7.684, "c": 4.119}, "sites": [["La", "3f", 0.4117, 0, 0], ["Ni", "1a", 0, 0, 0], ["Pd", "2d", "1/3", "2/3", 0.5], ["Sn", "3g", 0.7619, 0, 0.5]], "relaxed_in": "r²SCAN", "starting_structure": "a calculated one from the Open Quantum Materials Database"}, "values": {"filled_shells": {"La 5d": {"electrons_per_atom": 2.2, "centre_eV": -2.55, "lower_mark_eV": -6.0, "upper_mark_eV": -0.6}, "La 4f": {"electrons_per_atom": 0.2, "centre_eV": -2.03, "lower_mark_eV": -4.2, "upper_mark_eV": -0.5}, "Ni 3d": {"electrons_per_atom": 8.9, "centre_eV": -1.97, "lower_mark_eV": -2.8, "upper_mark_eV": -1.1}, "Pd 4d": {"electrons_per_atom": 9.2, "centre_eV": -3.55, "lower_mark_eV": -4.2, "upper_mark_eV": -2.6}, "Sn 5s": {"electrons_per_atom": 1.4, "centre_eV": -7.62, "lower_mark_eV": -9.5, "upper_mark_eV": -3.9}, "Sn 5p": {"electrons_per_atom": 2.8, "centre_eV": -2.71, "lower_mark_eV": -5.3, "upper_mark_eV": -0.8}}, "states_at_the_fermi_level_per_eV_per_atom": 0.23, "mean_states_per_eV_per_atom_in_ranges_from_the_fermi_level": {"−1.5 to 0 eV": 0.57, "−0.3 to 0 eV": 0.22, "0 to 0.3 eV": 0.38, "0 to 1.5 eV": 0.66}, "shares_at_the_fermi_level_percent": {"La 5d": 39, "Sn 5p": 20, "Ni 3d": 12, "Pd 4d": 7, "La 4f": 4, "Sn 5s": 4, "the rest": 14}, "states_at_the_fermi_level_per_eV_per_atom_of_its_element": {"La 5d": 0.27, "La 4f": 0.027, "Ni 3d": 0.25, "Pd 4d": 0.068, "Sn 5s": 0.027, "Sn 5p": 0.13}}, "ground_state": {"method": "r²SCAN", "program": "our DFT code", "energy_above_hull_meV_per_atom": 0, "magnetic_order": "none"}, "notes_on_the_results": {"notes": ["Within 1.5 eV of the Fermi level the density of states, per eV and atom and averaged over about 0.1 eV, is highest (0.88) at −0.80 eV. Within 1.5 eV of the Fermi level it is lowest (0.22) at −0.15 eV."]}, "run_times": {"this_property": ["Our DFT code, r²SCAN single point with density of states (9 atoms, 324 k-points, 1,600-point k-mesh for the density of states): 33 s on 16 vCPUs (AMD EPYC)."]}}